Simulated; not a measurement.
{"fragment": "Mo(CO)5", "formula": "MoC5O5", "face": "tetragonal MoSi₂(112)", "about": "Part of a network of reactions for the thermal atomic layer deposition of MoSi2 on itself. The slab was cut from the crystal at rev-vdW-DF2's lattice (a = 3.215, c = 7.867 Å), and is 8.3 Å thick, with its lowest 57% of atoms held and Si outermost. In rev-vdW-DF2 it had the lowest surface energy of 19 endings of 9 low-index faces that aren't polar, each in its smallest cell, at chemical potentials midway between those of the film's equilibria with its two neighbouring solids. In rev-vdW-DF2's tests of this slab with Cl, CO and an adatom, a finer k-mesh than the energies' moved an energy of adsorption by up to 0.02 eV (1.8%), a wider cell (where the site was the same) by 0.03 eV (2.3%), and more held layers by 0.09 eV (7.4%), where the percentages are of those energies' mean size. Its outer atoms shift off their symmetric places, in patterns that lie within 0.02 eV a cell of one another. The film is taken to be this form of the crystal, though it may grow in another, or be amorphous.", "method": "Plane-wave PAW DFT. rev-vdW-DF2 made the structures and vibrations, from starts that learned potentials proposed, and r²SCAN+rVV10, optB88-vdW and RPBE are single points on those structures. optB88-vdW is close kin to rev-vdW-DF2, so their agreement shows little, and RPBE has no dispersion, so it binds large fragments too weakly. A star marks what is adsorbed. Each fragment is alone in its cell on a clean face, where a film that grows is crowded and rough. Energies are electronic, with no zero-point energy unless they say so. The slab is Mo32Si80, with its lowest 64 atoms held, in a cell of 1.65 nm² by 27.5 Å, with a dipole correction. Its k-mesh is 2×2 shifted for structures and 2×2 shifted for energies, which are extrapolated from a Gaussian smearing of 0.2 eV. Each energy had a search for lower electronic states. rev-vdW-DF2's also tested for a magnet, and the other methods have spin only where it found one. Free molecules and solids were relaxed in rev-vdW-DF2 too, in cells and meshes of their own, and each method has one cutoff for them and the slab. Atoms count as bonded within 1.22 times the sum of their covalent radii plus 0.1 Å, and hollows of different stacking aren't told apart. Wavenumbers are with the slab held still, so by the reduced mass the stretch of a bond to one of its atoms is too low, by up to about half where that atom is much the lighter.", "search": "The learned potential PET-MAD relaxed 112 starts, which were made by docking it at random sites. It then tried 96 changes to the lowest. Another learned potential relaxed 144 more starts. DFT relaxed 4 of the proposed structures.", "known_errors": ["Against 9 binding energies of H, O and small molecules on Ru, Rh and Ir, derived from measurements, the mean absolute error was 0.33 eV (29% of the mean size) in rev-vdW-DF2, 0.49 (43%) in r²SCAN+rVV10, 0.33 (29%) in optB88-vdW and 0.29 (25%) in RPBE. In rev-vdW-DF2, all of them were too strong. RPBE's error is mostly that of NH₃ and two alkanes, which it binds too weakly or not at all. In rev-vdW-DF2, 7 differences between them of over 0.2 eV (0.61 on average) were 25% off, and 100% had the right sign. So rev-vdW-DF2 missed our pass mark (0.2 eV and 25%, with differences under 50% off and 85% right in sign). Trends between faces are barely tested. No measured case had a halogen, a precursor or a large ligand, or was on Mo or a compound.", "In all 26 whole reactions that were checked against tabulated enthalpies (of metal halides, carbonyls and RuO₄), all four methods put the way from the gaseous precursor to the film too far uphill, by a mean 1.6 to 1.9 eV a molecule (47% to 57% of the mean size). Their spread doesn't show this error, and how it's shared among the steps is unknown.", "A random 75 early fragments were searched again, about three times as hard and from another seed. In rev-vdW-DF2 that found a state over 0.1 eV lower (3% of a mean formation energy) in 6 of them, by at most 0.8 eV. The larger ones among them had had about 50 to 65 starts on PET-MAD, where later ones have 112."], "first_starts_that_became_something_else_on_PET-MAD": {"Mo(OCCO)(CO)3*": 8, "Mo(CO)4* + CO*": 2, "MoC(CO)4* + O*": 2, "Mo(CCO)(CO)3* + O*": 1, "others": 3}, "formation_energy_eV": {"reaction": "Mo(solid) + 5 CH4(g) + 5 H2O(g) → Mo(CO)5* + 15 H2(g)", "rev-vdW-DF2": 8.42, "r²SCAN+rVV10": 9.7, "optB88-vdW": 7.75, "RPBE": 9.77, "range": "2.02 eV, 23% of their mean size (1.95 eV without RPBE)", "signs": "agree"}, "in_rev-vdW-DF2": {"bonded": "Mo to 1 Si", "bonds_to_the_slab_Å": {"Mo1–Si(s)": [2.64]}, "own_bonds_Å": {"Mo1–C2": 2.04, "C2–O3": 1.16, "Mo1–C4": 2.08, "C4–O5": 1.15, "Mo1–C6": 1.99, "C6–O7": 1.15, "Mo1–C8": 2.07, "C8–O9": 1.15, "Mo1–C10": 2.04, "C10–O11": 1.16}, "bader_charge_e": -0.17, "bader_charges_e": {"Mo1": 1.25, "C2": 0.81, "O3": -1.11, "C4": 0.82, "O5": -1.12, "C6": 0.87, "O7": -1.1, "C8": 0.83, "O9": -1.12, "C10": 0.83, "O11": -1.13}, "work_function_eV": {"clean": 4.59, "with_it": 4.86}, "largest_move_of_a_slab_atom_Å": 0.18, "wavenumbers_cm-1": "16 29 34 51 56 73 74 79 91 95 103 104 122 335 364 367 383 391 404 411 455 461 485 494 521 562 571 597 1935 1941 1967 1970 2035", "poses_and_their_eV_above_it_on_the_structures_mesh": [["Mo to 1 Si", 0.0], ["Mo to 1 Mo and 2 Si", 0.12]], "structure_Å": "Mo1 0.00 0.00 2.34; C2 1.95 0.51 2.62; O3 3.03 0.79 2.91; C4 -2.00 -0.51 2.53; O5 -3.09 -0.74 2.84; C6 -0.01 0.01 4.33; O7 0.02 0.05 5.49; C8 0.56 -1.98 2.50; O9 0.88 -3.05 2.79; C10 -0.58 1.95 2.53; O11 -0.89 3.03 2.79; Si(s) 1.06 0.79 0.06"}, "run_times": ["a search for a fragment's poses with the learned potential PET-MAD (123 atoms): 1,626 s on 16 vCPUs (AMD EPYC).", "relaxations with a learned potential, and not DFT (123 atoms): 17 s on one shared H100.", "rev-vdW-DF2 relaxation of a slab, 5 runs (112 to 123 atoms): 64 to 848 s each on 16 vCPUs (AMD EPYC).", "rev-vdW-DF2 single point on a slab, with a search for lower electronic states, 3 runs (112 to 123 atoms): 41 to 309 s each on 16 vCPUs (AMD EPYC).", "r²SCAN+rVV10 single point on a slab, with a search for lower electronic states, 2 runs (112 to 123 atoms): 120 to 179 s each on 16 vCPUs (AMD EPYC).", "optB88-vdW single point on a slab, with a search for lower electronic states, 2 runs (112 to 123 atoms): 40 to 56 s each on 16 vCPUs (AMD EPYC).", "RPBE single point on a slab, with a search for lower electronic states, 2 runs (112 to 123 atoms): 36 to 40 s each on 16 vCPUs (AMD EPYC).", "rev-vdW-DF2 force constants of an adsorbate by finite differences in the DFT code, 2 runs (123 atoms): 889 to 1,091 s each on 16 vCPUs (AMD EPYC)."]}